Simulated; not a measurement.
{"formula": "HfS2", "space_group": "P-3m1", "property": "point defect", "of": {"defect": "V on Hf's site"}, "method": {"name": "HSE06 supercell at one k-point, with the atoms relaxed from where r²SCAN+rVV10 left them after a search in PBEsol, and corrected for its size, with r²SCAN+rVV10's changes of energy in a larger supercell of 108 atoms", "program": "VASP 6.6.1, with our DFT code for the band gap and the permittivities, and pydefect 0.10.1 for the correction", "known_error": "Twelve levels of V to Ni in five semiconductors, none an oxide or halide, lay 0.2 eV too near the valence band on average and up to 0.75; those tests had no larger supercell and no relaxation in the hybrid."}, "notes": ["Charges from +1 to −3 were calculated, in a supercell of 54 atoms whose images lie 10.9 Å apart. There, at one mean-value k-point, away from Γ, VASP relaxed 25 defect structures with PBEsol, and then, with r²SCAN+rVV10, the best at each charge that the defect held. A relaxation stops, often at its first step in the second functional, once it is predicted to gain under 4 meV more in the first or 8 meV in the second, and that gain is counted. One that runs out of steps may have up to 50 meV left. The size correction (after Kumagai and Oba) uses a static permittivity of 5 to 36 by axis.", "Only the nearest neighbours are listed, so longer bonds may be left out.", "The remaining notes are on the crystal's structure and ground state.", "The gap in r²SCAN+rVV10 is typically 20 to 30% too narrow, by our tests."], "caution": "Some of these results are doubtful; see the notes after them.", "structure": {"cell": {"a": 3.63, "c": 5.88}, "sites": [["Hf", "1a", 0, 0, 0], ["S", "2d", "1/3", "2/3", 0.2445]], "relaxed_in": "r²SCAN+rVV10", "starting_structure": "a calculated one from the Materials Project"}, "values": {"host_band_gap_eV": 1.88, "stable_charges": [0, -1, -2], "transition_levels": [{"charges": "0/-1", "above_valence_band_eV": 0.42, "below_conduction_band_eV": 1.46}, {"charges": "-1/-2", "above_valence_band_eV": 1.76, "below_conduction_band_eV": 0.12}], "capture_of_a_carrier": {"charge_before": 0, "captures": "electron", "zero_phonon_line_eV": 1.46, "relaxation_energy_eV": 0.47, "mean_phonon_energy_meV": 37, "huang_rhys_factor": 12.9, "classical_barrier_to_nonradiative_capture_eV": 0.51, "emission_peak_if_radiative_eV": 0.98, "emission_width_at_300_K_eV": 0.4}}, "ground_state": {"method": "r²SCAN+rVV10", "program": "our DFT code", "energy_above_hull_meV_per_atom": 0, "magnetic_order": "none"}, "notes_on_the_results": {"notes": ["VASP then relaxed the perfect cell and four of the defect's structures in HSE06, on the same lattice but without dispersion forces. The perfect cell's atoms moved by up to 0.01 Å, which gained 0.01 eV, and the defect's structures were given the same moves beforehand. The valence-band top is the perfect cell's highest level, moved by r²SCAN's step from its k-point to the true top. The gap of 1.88 eV is HSE06's by our DFT code on r²SCAN's structure, plus the 0.02 eV by which relaxing widened it at the cell's k-point. These values leave out spin–orbit coupling, which hardly changes the ground state's gap.", "With r²SCAN+rVV10, VASP also relaxed the states that are stable or nearly so in a larger supercell, of 108 atoms whose images lie 13.9 Å apart, and corrected them likewise. That changed their energies by −0.07 eV at +1, +0.02 eV at 0, −0.06 eV at −1 and −0.16 eV at −2. HSE06 wasn't run in that cell, and its energies at those charges are given the same changes. A still larger cell might move a level by up to as much again, either way.", "As the Fermi level rises through the gap, the defect's charge goes from 0 to −1, then −2. (0/−1) lies 0.42 eV above the valence-band top and 1.46 eV below the conduction-band bottom. (−1/−2) lies 1.76 eV above the valence-band top and 0.12 eV below the conduction-band bottom. No positive state was found to be stable in the gap (though the crossing (+1/0) lies only 0.17 eV inside the valence band).", "Counting from the valence-band top, the study from r²SCAN+rVV10's energies, in HSE06's gap of 1.86 eV on r²SCAN's structure, has (+1/0) at 0.31 eV; (0/−1) at 0.67 eV; (−1/−2) at 1.51 eV.", "At a charge of 0, with one unpaired electron and 86% of the atoms' spin on one V, it has 6 S at 2.29 to 2.50 Å, where Hf had 6 S at 2.54 Å. At a charge of −1, with two unpaired electrons and 93% of the atoms' spin on one V, it has 6 S at 2.47 to 2.50 Å, where Hf had 6 S at 2.54 Å. At a charge of −2, with three unpaired electrons and 93% of the atoms' spin on one V, it has 6 S at 2.55 Å, where Hf had 6 S at 2.54 Å.", "The defect's own relaxation in HSE06 gained 0.02 eV at +1, 0.02 eV at 0, 0.01 eV at −1 and 0.05 eV at −2.", "At a charge of 0 the defect can capture an electron from the conduction-band bottom, which frees 1.46 eV. The atoms then move, by 2.0 amu^½ Å in mass-weighted distance, and give 0.47 eV to phonons, so the emission peaks at 0.98 eV. Of that relaxation, 0.20 eV is the correction for the cell's size, mostly for the ions' polarisation beyond it. The motion and its forces are only those within the cell. By the forces that set off that motion, the phonons' mean energy is 37 meV, and so the Huang–Rhys factor is 13. That makes the band 0.31 eV wide at half its height in the cold, and 0.40 eV at 300 K. The two states' parabolas cross 0.51 eV up, which is the classical barrier to capture without light. Any error in HSE06's gap passes into these energies. Stiff modes rule the phonons' mean energy, so the Huang–Rhys factor is a lower bound. This isn't the light of a transition within V's own d or f shells, which wasn't calculated. In our one test, HSE06 put the emission of C in GaN 0.6 eV too low.", "Where V has a partly filled d or f shell, its levels are less sure, since its starting structures and spins are r²SCAN's, and a hybrid too can misplace such a shell. That near the conduction-band bottom, and at so high a charge, (−1/−2) may not lie in the gap at all, given the error of the correction for the cell's size.", "The remaining notes are on the crystal's structure and ground state.", "Only estimates put some other structures of this formula higher, so one may still be lower. They rest on stored DFT results in our DFT code's r²SCAN, shifted by a fit to the scale of our DFT code's r²SCAN+rVV10. Only the shift depends on structures that a learned potential relaxed."]}, "run_times": {"this_property": ["Our DFT code, r²SCAN single point, 2 runs (3 atoms): 3 s (196 k-points) and 5 s (700 k-points) on 4 vCPUs (AMD EPYC).", "Our DFT code, r²SCAN single point with band energies, 3 runs (3 atoms): from 4 s (320 k-points, bands at 4 k-points) to 6 s (196 k-points, bands at 119 k-points) on 4 vCPUs (AMD EPYC), summing to 15 s.", "Our DFT code, HSE06 single point with band energies (3 atoms, 288 k-points, bands at 4 k-points): 27 s on 16 vCPUs (AMD EPYC).", "Our DFT code, r²SCAN DFPT Γ-point phonons, permittivity and Born charges with their ground state (3 atoms, 288 k-points, 288-point k-mesh for the density and further k-points of its own for the field's response): 22 s on 4 vCPUs (AMD EPYC).", "pydefect, finite-size charge corrections, 33 runs: 2 to 4 s each on 4 vCPUs, summing to 87 s.", "Its runs, timed or not, include those on the perfect crystal, and the semilocal search for the defect's structures."]}}